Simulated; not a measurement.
{"material": "amorphous Ta₅₇Hf₄₃ oxide", "family": "optical oxide films and glasses", "design": {"base": "Hf", "second": "Ta", "second_percent": 57, "third": null, "third_percent": 0, "fourth": null, "fourth_percent": 0}, "nominal_atomic_percent": {"Hf": 13.09, "O": 69.56, "Ta": 17.35}, "method": "The learned potential PET-MAD-S 1.6 cooled 6 melts of about 101 atoms (starting temperature 4300 to 4500 K) at 95 to 99 K/ps, with its pressure corrected to DFT's, to 45% of their starting temperature, and then to 300 K in a few ps. r²SCAN+rVV10 then relaxed each glass's atoms and volume at 0 K. Springs kept the hot anions from pairing. So fast a quench leaves more disorder than a real glass has, and the composition may really crystallise or unmix. VASP then calculated the cells in r²SCAN+rVV10 at one k-point, without spin. A cell counts as relaxed if no force is over 0.15 eV/Å. A learned potential proposes how the ions follow a strain or a field, and directions in which it slides are pinned. That can leave one cell's modulus a fifth too high. The moduli are Voigt's averages, an upper bound. Neighbours are counted within 1.32 times the cation's usual distance to its three nearest anions, and their means are over the cations. The mean bond length averages each kind of bond's median. The formation energy is from the elements' crystals and molecules, whose runs had their own cutoff and k-meshes, with no correction. The electrons' responses are plain r²SCAN's. The spectrum is of independent electrons on a finer mesh, with the empty bands raised by HSE06's shift. Tauc's line is fitted where α is 30,000 to 200,000 per cm, and no gap is given where it ends well below the cells' lowest transitions. The index is at 633 nm, from ε∞ in a finite field, with that spectrum's dispersion.", "check_against_measurements": {"summary": "Against measurements on dense films and bulk glasses of oxides and oxynitrides, this method's mean error, and its root-mean-square error in a change, were: density 1% low and 5% (45 cases); Young's modulus 18% low and 21% (29 cases); index 1% high and 3% (34 cases); dielectric constant κ 3% low and 37% (76 cases); Tauc gap 13% low and 23% (31 cases, and 1 with no value). Over amorphous materials of all sorts, they were 1% high and 2% for 50 bond lengths, and 1% high and 13% for 53 coordination numbers. No formation energy or thermal conductivity was compared.", "properties": {"density": {"bar": "met", "least_change_taken_as_resolved": "12%"}, "Young's modulus": {"bar": "missed, with an error in a change of 21% (23% among films), against a bar of 11% and 64% for predicting no change", "least_change_taken_as_resolved": "26%"}, "refractive index": {"bar": "missed, with an error in a change of 4.1% among films, against a bar of 3.5% and 19% for predicting no change", "least_change_taken_as_resolved": "7%"}, "dielectric constant κ": {"bar": "missed, with an error in a change of 37% (45% among films), against a bar of 15% and 90% for predicting no change", "least_change_taken_as_resolved": "57%"}, "Tauc gap": {"bar": "missed, with an error in a change of 23%, against a bar of 9% and 39% for predicting no change", "least_change_taken_as_resolved": "26%"}, "mean bond length": {"bar": "missed, with an error in a change of 2.7% among films, against a bar of 2% and 22% for predicting no change", "least_change_taken_as_resolved": "4%"}, "mean coordination number": {"bar": "missed, with an error in a change of 13% (15% among films), against a bar of 10% and 69% for predicting no change", "least_change_taken_as_resolved": "17%"}}}, "density_g_per_cm3": {"mean": 8.219, "standard_error": 0.083, "cells": 6}, "youngs_modulus_gpa": {"mean": 114.504, "standard_error": 5.993, "cells": 6}, "refractive_index": {"mean": 2.075, "standard_error": 0.008, "cells": 4}, "static_dielectric_constant": {"mean": 17.106, "standard_error": 0.203, "cells": 4}, "tauc_gap_ev": {"mean": 4.781, "standard_error": 0.048, "cells": 4}, "mean_coordination": {"mean": 5.951, "standard_error": 0.06, "cells": 6}, "mean_bond_length_angstrom": {"mean": 2.024, "standard_error": 0.002, "cells": 6}, "formation_energy_ev_per_atom": {"mean": -3.297, "standard_error": 0.007, "cells": 6}, "reuss_lower_bound_on_youngs_modulus_gpa": 95.576, "neighbours": {"Hf": {"O": {"number": 6.392, "median_distance_angstrom": 2.103}}, "O": {"Hf": {"number": 1.194, "median_distance_angstrom": 2.103}, "Ta": {"number": 1.409, "median_distance_angstrom": 1.958}}, "Ta": {"O": {"number": 5.623, "median_distance_angstrom": 1.958}}}, "spectrum": {"note": "Near and below the gap it includes the defect states that so fast a quench leaves.", "photon_energy_ev": [3.8, 4.3, 4.8, 5.3, 5.8, 6.3, 6.8, 7.3, 7.8], "epsilon_2": [0.0, 0.0, 0.033, 0.447, 1.545, 3.294, 4.576, 5.02, 5.081]}, "notes_on_the_results": {"remarks": ["HSE06's highest filled and lowest empty levels at Γ, which may be a defect's, lie 4.79, 4.51, 4.81, 4.93 eV apart in the cells. It puts the six levels on each side of the gap 1.08 eV further apart, on average, than r²SCAN does.", "Tauc's line is fitted to the cells' mean r²SCAN spectrum of independent electrons, raised by that much, where α is 30,000 to 200,000 cm⁻¹. α first reaches 10,000 cm⁻¹ at 4.95 eV and 100,000 cm⁻¹ at 5.60 eV.", "The cells' own indices are 2.096, 2.057, 2.066, 2.079, and those cells' mean density is 8.170 g/cm³."]}, "run_times": ["melt and quench on the learned potential PET-MAD-S 1.6 (with VASP's single points, to correct its pressure), 3 runs (102 atoms): 6,448 to 11,644 s each on 4 vCPUs (AMD EPYC).", "r²SCAN+rVV10 relaxation in VASP, 6 runs (98 to 102 atoms): 469 to 3,052 s each on 16 vCPUs (AMD EPYC, Intel Xeon).", "r²SCAN response to a field in VASP, 4 runs (98 to 102 atoms): 1,557 to 2,484 s each on 16 vCPUs (AMD EPYC, Intel Xeon).", "r²SCAN response to a field in VASP (again, by damped steps, as the Born charges had missed their sum rule) (102 atoms): 4,339 s on 16 vCPUs (AMD EPYC).", "r²SCAN+rVV10 force constants in VASP, 4 runs (98 to 102 atoms): 598 to 885 s each on 16 vCPUs (AMD EPYC, Intel Xeon).", "r²SCAN+rVV10 elastic constants in VASP, 6 runs (98 to 102 atoms): 880 to 1,564 s each on 16 vCPUs (AMD EPYC).", "HSE06 levels in VASP, 4 runs (98 to 102 atoms): 168 to 384 s each on 16 vCPUs (AMD EPYC, Intel Xeon).", "r²SCAN optical spectrum in VASP, 4 runs (98 to 102 atoms): 570 to 826 s each on 16 vCPUs (AMD EPYC, Intel Xeon).", "melt and quench on the learned potential PET-MAD-S 1.6, 3 runs (98 to 102 atoms): 4,179 to 4,637 s each on 4 vCPUs (Intel Xeon)."]}